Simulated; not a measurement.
{"fragment": "cyclo[CH(SiCl2)CHCHCHCH]", "formula": "SiC5H5Cl2", "face": "CsCl-type RuSi(110)", "about": "Part of a network of reactions for the thermal atomic layer deposition of RuSi on itself. The slab was cut from the crystal at rev-vdW-DF2's lattice (a = 2.931 Å), and is 6.3 Å thick, with its lowest 50% of atoms held and Ru and Si outermost. In rev-vdW-DF2 it had the lowest surface energy of 8 endings of 5 low-index faces that aren't polar, each in its smallest cell, at chemical potentials midway between those of the film's equilibria with its two neighbouring solids. In rev-vdW-DF2's tests of this slab with Cl, CO and an adatom, a finer k-mesh than the energies' moved an energy of adsorption by up to 0.03 eV (1.5%), a wider cell (where the site was the same) by 0.02 eV (1.1%), and more held layers by 0.04 eV (2.2%), where the percentages are of those energies' mean size. The film is taken to be this form of the crystal, though it may grow in another, or be amorphous.", "method": "Plane-wave PAW DFT. rev-vdW-DF2 made the structures and vibrations, from starts that learned potentials proposed, and r²SCAN+rVV10, optB88-vdW and RPBE are single points on those structures. optB88-vdW is close kin to rev-vdW-DF2, so their agreement shows little, and RPBE has no dispersion, so it binds large fragments too weakly. A star marks what is adsorbed. Each fragment is alone in its cell on a clean face, where a film that grows is crowded and rough. Energies are electronic, with no zero-point energy unless they say so. The slab is Ru32Si32, with its lowest 32 atoms held, in a cell of 0.97 nm² by 22.5 Å, with a dipole correction. Its k-mesh is 2×2 shifted for structures and 3×3 for energies, which are extrapolated from a Gaussian smearing of 0.2 eV. Each energy had a search for lower electronic states. rev-vdW-DF2's also tested for a magnet, and the other methods have spin only where it found one. Free molecules and solids were relaxed in rev-vdW-DF2 too, in cells and meshes of their own, and each method has one cutoff for them and the slab. Atoms count as bonded within 1.22 times the sum of their covalent radii plus 0.1 Å, and hollows of different stacking aren't told apart. Wavenumbers are with the slab held still, so by the reduced mass the stretch of a bond to one of its atoms is too low, by up to about half where that atom is much the lighter.", "search": "The learned potential PET-MAD relaxed 112 starts, which were made by docking it at random sites. It then tried 96 changes to the lowest. Another learned potential relaxed 144 more starts. DFT relaxed 3 of the proposed structures.", "known_errors": ["Against 9 binding energies of H, O and small molecules on Ru, Rh and Ir, derived from measurements, the mean absolute error was 0.33 eV (29% of the mean size) in rev-vdW-DF2, 0.49 (43%) in r²SCAN+rVV10, 0.33 (29%) in optB88-vdW and 0.29 (25%) in RPBE. In rev-vdW-DF2, all of them were too strong. RPBE's error is mostly that of NH₃ and two alkanes, which it binds too weakly or not at all. In rev-vdW-DF2, 7 differences between them of over 0.2 eV (0.61 on average) were 25% off, and 100% had the right sign. So rev-vdW-DF2 missed our pass mark (0.2 eV and 25%, with differences under 50% off and 85% right in sign). Trends between faces are barely tested. No measured case had a halogen, a precursor or a large ligand, or was on Mo or a compound.", "A random 75 early fragments were searched again, about three times as hard and from another seed. In rev-vdW-DF2 that found a state over 0.1 eV lower (3% of a mean formation energy) in 6 of them, by at most 0.8 eV. The larger ones among them had had about 50 to 65 starts on PET-MAD, where later ones have 112."], "first_starts_that_became_something_else_on_PET-MAD": {"(Cp)* + SiCl2*": 3, "[Cl][Si]1([Cl])[CH]2[CH][CH][CH][CH]21*": 2, "cyclo[CCH(SiCl2)CHCHCH]* + H*": 2}, "formation_energy_eV": {"reaction": "2 HCl(g) + SiH4(g) + 5 CH4(g) → cyclo[CH(SiCl2)CHCHCHCH]* + 10.5 H2(g)", "rev-vdW-DF2": 1.99, "r²SCAN+rVV10": 2.58, "optB88-vdW": 2.09, "RPBE": 4.83, "range": "2.84 eV, 99% of their mean size (0.59 eV without RPBE)", "signs": "agree"}, "in_rev-vdW-DF2": {"bonded": "Cl to 1 Ru; Si to 1 Ru and 1 Si; C to 1 Ru (×4)", "bonds_to_the_slab_Å": {"Cl1–Ru(s)": [2.62], "Si2–Ru(s)": [2.36], "Si2–Si(s)": [2.81], "C6–Ru(s)": [2.4], "C8–Ru(s)": [2.27], "C10–Ru(s)": [2.3], "C12–Ru(s)": [2.31]}, "own_bonds_Å": {"Cl1–Si2": 2.2, "Si2–Cl3": 2.1, "Si2–C4": 1.94, "C4–C6": 1.53, "C6–C8": 1.42, "C8–C10": 1.49, "C4–C12": 1.52, "C10–C12": 1.42}, "bader_charge_e": -0.28, "bader_charges_e": {"Cl1": -0.68, "Si2": 1.93, "Cl3": -0.75, "C4": -0.61, "C6": -0.12, "C8": -0.12, "C10": -0.12, "C12": -0.12}, "work_function_eV": {"clean": 5.14, "with_it": 4.72}, "d_band_centre_of_the_bonded_atoms_when_clean_eV": -1.33, "largest_move_of_a_slab_atom_Å": 0.23, "wavenumbers_cm-1": "53 79 101 113 147 155 164 224 244 262 315 363 393 405 495 574 654 745 772 782 812 880 917 928 963 970 1040 1054 1078 1147 1225 1299 1326 1375 2847 3082 3087 3099 3110", "poses_and_their_eV_above_it_on_the_structures_mesh": [["Cl to 1 Ru; Si to 1 Ru and 1 Si; C to 1 Ru (×4)", 0.0], ["Si to 1 Ru; Cl to 1 Ru; C to 1 Ru (×2)", 0.24], ["Si to 1 Ru; Cl to 1 Ru; C to 1 Ru (×3); C to 1 Si", 0.27]], "structure_Å": "Cl1 0.00 0.00 2.54; Si2 -1.81 -1.18 2.13; Cl3 -1.92 -2.48 3.78; C4 -3.08 0.20 2.61; H5 -3.01 0.17 3.72; C6 -2.92 1.68 2.26; H7 -2.06 2.23 2.63; C8 -4.21 2.25 2.15; H9 -4.46 3.25 2.53; C10 -5.21 1.15 2.12; H11 -6.25 1.31 2.42; C12 -4.52 -0.09 2.25; H13 -5.02 -0.98 2.63; Ru(s) 0.03 0.23 -0.07; Si(s) -2.56 0.21 -0.19; Ru(s) -1.70 -2.11 -0.04; Ru(s) -3.39 2.51 0.06; Ru(s) -5.09 0.21 0.03"}, "run_times": ["a search for a fragment's poses with the learned potential PET-MAD (77 atoms): 902 s on 16 vCPUs (Intel Xeon).", "relaxations with a learned potential, and not DFT (77 atoms): 21 s on one shared H100.", "rev-vdW-DF2 relaxation of a slab, 4 runs (64 to 77 atoms): 22 to 64 s each on 16 vCPUs (AMD EPYC, Intel Xeon).", "rev-vdW-DF2 single point on a slab, with a search for lower electronic states, 3 runs (64 to 77 atoms): 13 to 667 s each on 16 vCPUs (AMD EPYC).", "r²SCAN+rVV10 single point on a slab, with a search for lower electronic states, 2 runs (64 to 77 atoms): 57 to 75 s each on 16 vCPUs (AMD EPYC).", "optB88-vdW single point on a slab, with a search for lower electronic states, 2 runs (64 to 77 atoms): 25 to 37 s each on 16 vCPUs (AMD EPYC).", "RPBE single point on a slab, with a search for lower electronic states, 2 runs (64 to 77 atoms): 15 to 67 s each on 16 vCPUs (AMD EPYC, Intel Xeon).", "rev-vdW-DF2 force constants of an adsorbate by finite differences in the DFT code, 3 runs (77 atoms): 232 to 431 s each on 16 vCPUs (AMD EPYC)."]}